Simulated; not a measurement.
{"formula": "CsZnTiCl6", "space_group": "C2", "property": "effective masses", "method": {"name": "r²SCAN+U+rVV10 without spin–orbit coupling or phonons, as the bare bands' conductivity masses, averaged over each edge's carriers at 300 K", "program": "The DFT code and BoltzTraP2 26.3.1"}, "notes": ["A carrier's mass is the harmonic mean over directions.", "The distance to the next band is the least at one k-point, among the states within 0.1 eV of the edge.", "The masses are averaged over magnetic domains.", "The moments are held in their order, which a real crystal may have lost at 300 K. Another order, even of nearly the same energy, can halve or double a heavy mass.", "Values are capped at 50 mₑ. A heavier mass is only rough, and the interpolation's noise can make it far too light.", "These masses can depend strongly on the U, and with the same U two codes differed by a quarter in one of our tests. Real carriers in such a crystal may hop as small polarons, which are left out.", "The remaining notes are on the crystal's structure and ground state.", "The crystal's structure is within 0.1 Å of space group P312.", "In our tests on five chlorides and bromides, the gap in r²SCAN with a U was up to 1.5 eV too narrow.", "r²SCAN+U+rVV10 can choose the wrong magnetic order, or give one to a crystal that really has none.", "A U can give moments to a compound with one d electron that really has none, as it does the metal SrVO₃, and VO₂, whose ions really pair.", "With a U, an order of the d orbitals can distort a crystal far more than it really does."], "caution": "Some of these results are doubtful; see the notes after them.", "structure": {"cell": {"a": 6.36, "b": 10.983, "c": 7.75, "beta": 90.34}, "sites": [["Cs", "2a", 0, 0, 0], ["Zn", "2b", 0, 0.3297, 0.5], ["Ti", "2b", 0, 0.6667, 0.5], ["Cl", "4c", 0.1307, 0.5001, 0.6783], ["Cl", "4c", 0.1827, 0.8141, 0.6791], ["Cl", "4c", 0.1877, 0.1858, 0.6823]], "relaxed_in": "r²SCAN+U+rVV10 (U = 1.4 eV on Ti)", "starting_structure": "a calculated one from the Alexandria database"}, "values": {"electron_mass_mₑ": "over 50", "electron_masses_by_direction_mₑ": {"at 10° from [101]": "over 50", "along b": "over 50", "along [10−1]": "over 50"}, "electron_density_of_states_mass_mₑ": 18, "effective_density_of_conduction_states_at_300_K_per_cm3": 1.9e+21, "distance_to_the_next_conduction_band_of_its_spin_eV": 0.08, "hole_mass_mₑ": "over 50", "hole_masses_by_direction_mₑ": {"along b": 41, "at 2° from a": "over 50", "at 2° from the normal to the ab plane": "over 50"}, "hole_density_of_states_mass_mₑ": 19, "effective_density_of_valence_states_at_300_K_per_cm3": 2e+21, "distance_to_the_next_valence_band_of_its_spin_eV": 1.52}, "ground_state": {"method": "r²SCAN+U+rVV10", "program": "dft", "energy_above_hull_meV_per_atom": 50, "magnetic_order": "antiferromagnetic", "kind_of_order_is_decided_in_this_method": false}, "notes_on_the_results": {"notes": ["Electrons: 62 mₑ at 10° from [101], 170 along b and 300 along [10−1], with a harmonic mean of 120. Their density-of-states mass, with all bands and valleys, is 17.6 mₑ. At the edge's own wavevector, the next band of its spin lies 0.10 eV higher. Among the states within 0.1 eV of the edge, that vertical distance falls to about 0.08 eV.", "Holes: 40.8 mₑ along b, 71 at 2° from a and 870 at 2° from the normal to the ab plane, with a harmonic mean of 75. Their density-of-states mass, with all bands and valleys, is 18.6 mₑ. At the edge's own wavevector, the next band of its spin lies 1.67 eV lower. Among the states within 0.1 eV of the edge, that vertical distance falls to about 1.52 eV.", "The magnetic cell is twice as large as the crystal's primitive cell. That folds the bands, so the next band can be the same one, brought from another wavevector.", "The remaining notes are on the crystal's structure and ground state.", "The crystal's relaxation began in space group P312 with 9 atoms in the primitive cell, and didn't keep that symmetry.", "The magnetic order is undecided, since the lowest states are too close to rank with confidence.", "The gap depends on the order: in r²SCAN+U+rVV10 and on the same k-points, another state, with a net moment of 1.0 μB per formula unit, has a gap that is 0.12 eV narrower."], "on_the_method": {"known_error": "We have no test on magnets or on bands as narrow as its electrons' and holes', whose masses depend strongly on the functional and the U, and whose real carriers often hop as small polarons."}}, "run_times": {"this_property": ["r²SCAN+U+rVV10 single point with band energies, 5 runs (18 atoms, 72 k-points, spin-polarised): from 40 s (bands at 1 k-point) to 4.0 min (bands at 320 k-points) on 16 vCPUs (Intel Xeon), summing to 9.6 min.", "BoltzTraP2, band interpolation and Boltzmann transport (18 atoms, 6 bands, 52 irreducible k-points): 3 s on 4 vCPUs (AMD EPYC).", "Together these used 2.6 vCPU-hours."]}}